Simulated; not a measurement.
{"formula": "CaBi2F8", "space_group": "I4/mmm", "property": "band gap under pressure", "method": {"name": "r²SCAN, from cells of slightly less and more volume with the shape and atoms relaxed, at 0 K", "program": "dft", "known_error": "In our tests of r²SCAN on nine mostly stiff crystals without moments, the gap's dE/d ln V was on average 1.0 eV from the measured one and its dE/dP 7 meV per GPa, though a soft crystal's error per GPa can be many times that."}, "notes": ["The slopes leave out spin–orbit coupling, which can change them.", "The remaining notes are on the crystal's structure and ground state.", "Without spin–orbit coupling, the gap in r²SCAN of a compound of Pb, Bi or Po can be far wider than the real one, as it is in PbTe and Bi₂Te₃.", "With spin–orbit coupling a gap in r²SCAN is usually too narrow, so it needn't be nearer the real one than the gap without."], "caution": "Some of these results are doubtful; see the notes after them.", "structure": {"cell": {"a": 5.586, "c": 11.094}, "sites": [["Ca", "2a", 0, 0, 0], ["Bi", "4d", 0, 0.5, 0.25], ["F", "16m", 0.2358, 0.2358, 0.1317]], "relaxed_in": "r²SCAN", "starting_structure": "a calculated one, made by putting other elements into a structure from the Materials Project or the Crystallography Open Database and relaxing it with the learned potential PET-OMat"}, "values": {"gap_slope_with_pressure_meV_per_GPa": 10.2, "gap_slope_with_log_volume_eV": -0.67, "least_direct_gap_slope_with_log_volume_eV": -1.69, "hydrostatic_bulk_modulus_GPa": 66.3}, "ground_state": {"method": "r²SCAN", "program": "dft", "energy_above_hull_meV_per_atom": 72, "band_gap_eV": 4.28, "band_gap_with_spin_orbit_eV": 3.7, "magnetic_order": "none"}, "notes_on_the_results": {"notes": ["With 2% less and more volume (steps of 0.02 in ln V), and the shape and atoms relaxed, the pressure changes by +1.38 and −1.27 GPa, which is a bulk modulus of 66.3 GPa. Each 1% of volume changes a by 0.28% and c by 0.44%.", "The r²SCAN gap changes by +13 meV when squeezed and by −14 meV when stretched, so dE/d ln V is −0.67 eV and dE/dP is 10.2 meV per GPa.", "The least direct gap changes by +34 meV when squeezed and by −34 meV when stretched, so its dE/d ln V is −1.69 eV and its dE/dP is 25.4 meV per GPa.", "A slope of under 1 eV in the volume is within the method's error, so even its sign is unsure."]}, "run_times": {"this_property": ["r²SCAN relaxation in a fixed cell, 5 runs (11 atoms, 245 k-points): from 4 s (1 step) to 10 s (4 steps) on 16 vCPUs, summing to 32 s.", "r²SCAN single point with band energies, 3 runs (11 atoms, 75 k-points): from 10 s (bands at 41 k-points) to 10 s (bands at 37 k-points) on 4 vCPUs (AMD EPYC), summing to 30 s.", "Together these used 11 vCPU-minutes."]}}